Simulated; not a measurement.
{"formula": "Cs2PbZnCl6", "space_group": "Fm-3m", "property": "Bader charges", "method": {"name": "r²SCAN+rVV10, with Bader's analysis of the density", "program": "our DFT code", "known_error": "In our tests on over 100 crystals, our DFT code's and VASP's mean charges of an element differed by 0.01 e in the median, and by about 0.3 e at most, in perchlorates, where our DFT code's match a calculation with all the electrons."}, "notes": ["A Bader charge is not an oxidation state: in a salt it's usually smaller, and in an alloy it also counts how the atoms share the space.", "Our own script averages the atoms' charges, and gives any maximum of the density on a bond between two like atoms of a non-metal or metalloid to those atoms.", "The values leave out spin–orbit coupling.", "The remaining notes are on the crystal's structure and ground state.", "Without spin–orbit coupling, the gap in r²SCAN+rVV10 of a halide of Tl or Pb is typically about 10% too narrow.", "With spin–orbit coupling a gap in r²SCAN+rVV10 is usually too narrow, so it needn't be nearer the real one than the gap without."], "values": {"mean_charges_e": {"Cs": 0.88, "Pb": 1.33, "Zn": 1.24, "Cl": -0.72}, "mean_basin_volumes_Å3": {"Cs": 37.9, "Pb": 22.6, "Zn": 10.2, "Cl": 30.8}}, "structure": {"cell": {"a": 10.551}, "sites": [["Cs", "8c", 0.25, 0.25, 0.25], ["Pb", "4a", 0, 0, 0], ["Zn", "4b", 0.5, 0.5, 0.5], ["Cl", "24e", 0.2676, 0, 0]], "relaxed_in": "r²SCAN+rVV10", "starting_structure": "a calculated one from the Alexandria database"}, "ground_state": {"method": "r²SCAN+rVV10", "program": "our DFT code", "energy_above_hull_meV_per_atom": 34, "magnetic_order": "none"}, "run_times": {"this_property": ["Our DFT code, r²SCAN+rVV10 single point with Bader charges (10 atoms, 5×5×5 k-mesh): 24 s on 4 vCPUs (Intel Xeon)."]}}